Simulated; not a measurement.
{"formula": "HgF", "space_group": "I4/mmm", "property": "relaxed structure and ground state", "method": {"name": "r²SCAN+D4", "program": "dft", "in_general": "The crystal is relaxed with density functional theory in a plane-wave PAW code, using r²SCAN+D4, with spin. That is r²SCAN, a meta-GGA functional, with the D4 correction for dispersion forces. DFT starts from a learned potential's guess (PET-MAD or PET-OMat) where that lies near the starting structure, and from the starting structure too where the guess goes far. A few collinear magnetic orders are tried wherever a moment survives, and the relaxation keeps the starting symmetry unless such an order lowers it. All this is at 0 K, for perfectly ordered crystals, without zero-point energy, spin–orbit coupling or a Hubbard U. D4 adds an attraction between pairs of atoms, whose strength goes by their elements, their numbers of neighbours and their estimated charges, and a term for triples. For many elements the pairs' strength can change abruptly with the number of neighbours, which put steps of up to 40 meV per atom in the energies of their measured crystals as we scaled the cells. Such steps turned up with Be, Na, Mg, K, Ca, Cr, Mn, Fe, Co, Ni, Rb, Sr, Tc, Ru, Pd, In, Sn, Cs, Ba, Eu, Re, Os, Tl and Pb, though seldom with some of them. Smaller ones, of up to about 7 meV per atom, also turned up with some of the other elements, most often Mo and W."}, "values": {"volume_Å3_per_atom": 18.16, "density_g_per_cm3": 10.04, "formation_energy_eV_per_atom": -1.369, "band_gap_eV": 1.74, "least_direct_gap_eV": 2.92, "magnetic_order": "none"}, "structure": {"cell": {"a": 3.636, "c": 10.986}, "sites": [["Hg", "4e", 0, 0, 0.1152], ["F", "4e", 0, 0, 0.3108]], "relaxed_in": "r²SCAN+D4", "starting_structure": "a measured one from the Crystallography Open Database", "before_relaxation": {"space_group": "I4/mmm", "cell": {"a": 3.66, "c": 10.9}, "sites": [["Hg", "4e", 0, 0, 0.111], ["F", "4e", 0, 0, 0.323]]}}, "measured": ["Measured at an unlisted temperature: a = 3.660 Å and c = 10.900 Å (Wyckoff, Crystal Structures, volume 1, 1963; COD 9008977). The relaxed volume is 0.5% smaller. In the measured cell, the relaxed fractional coordinates put every atom within 0.14 Å of its measured place."], "notes_on_the_results": {"notes": ["Relaxed HgF: space group I4/mmm, 4 atoms in the primitive cell, 18.16 Å³ per atom, 10.04 g/cm³", "Neighbours: Hg has 5 F (1 at 2.15 and 4 at 2.70 Å) and 1 Hg at 2.53 Å. F has 5 Hg (1 at 2.15 and 4 at 2.70 Å).", "The strongest bonds, judged by their lengths, form separate Hg₂F₂ groups, and the shortest contact between those is Hg–F at 2.70 Å.", "Formation energy: −1.369 eV per atom, from solid Hg (space group R-3m) and F₂ molecules.", "Magnetism: no moments survive from a start with parallel spins.", "Band gap (r²SCAN+D4): 1.74 eV, indirect, from the zone-boundary point k = (0.5, 0.5, 0.5) to the zone-boundary point k = (0, 0, 1). The least direct gap is 2.92 eV, at the zone-boundary point k = (0, 0, 1). Here k is in the reciprocal axes of the conventional cell."]}, "run_times": {"this_calculation": ["r²SCAN+D4 single point (4 atoms, 147 k-points, spin-polarised): 3 s on 4 vCPUs (AMD EPYC).", "r²SCAN+D4 relaxation, 2 runs (4 atoms): 4 s (147 k-points, 7 steps) and 4 s (512 k-points, 2 steps) on 4 vCPUs (AMD EPYC).", "r²SCAN+D4 single point with band energies, 2 runs (4 atoms, 147 k-points): 3 s (bands at 87 k-points) and 3 s (bands at 13 k-points) on 4 vCPUs (AMD EPYC).", "Together these used 68 vCPU-seconds."]}}